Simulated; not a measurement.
{"material": "PtIn₂ on GaN(000-1)", "family": "contacts to nitride semiconductors", "design": {"semiconductor": "GaN", "face": "(000-1)", "contact": "PtIn2"}, "name": "PtIn₂ on GaN(000-1)", "semiconductor": "GaN", "semiconductor_face": "(000-1)", "contact": "PtIn2", "contact_structure": "relaxed from COD 9009697", "contact_space_group": "Fm-3m", "spin": "none, so any magnetic order is left out", "terminating_element": null, "segregated_element": null, "method": "Periodic cells of alternating semiconductor and contact, each with two interfaces and its own orientation of the contact, which takes the strain. The learned potential PET-MAD chose each cell's endings and arrangement. Our DFT code then relaxed all but the semiconductor's middle in r²SCAN (PAW, 480 eV). A barrier joins r²SCAN's Fermi level to the bulk's HSE06 band edges through the electrostatic potential in that middle, with spin–orbit coupling in the valence edge. It is the named face's, and the interface energy is the mean of that face's and the opposite one's. The interface energy is against the bulk semiconductor and the strained contact, whose strain energy is the learned potential's, at the chemical potentials given, which are in the middle of any range that is left free, and against the pure element for any added atoms. That with no reservoir has each cell at the potentials that favour it least, of those that the two crystals allow. A relaxation has settled once its forces are under 0.12 eV/Å and the next step promises under 0.03 eV, or once they are under 0.35 eV/Å and two steps have gained under 0.03 eV.", "check_against_measurements": {"summary": "This method failed its comparison with measurements on such contacts. Against published electron barriers of 13 contacts on GaN and AlN, it was 1.16 eV off (root mean square), though studies of n-type and p-type layers differ by more than that among themselves. Within one study, the difference between two contacts was 1.00 eV off, which is worse than the 0.42 eV of predicting none. AlGaN₂, BN, most compounds and interface energies are unchecked. That comparison came before the search was made to favour stoichiometric faces, and a rerun of most of its cases was still worse than predicting none. The calculated gaps of GaN and AlN are 3.15 and 5.61 eV, against a measured 3.43 (Liu et al., MRS Proceedings) and 6.02 (Physical Review B 82, 075208, 2010). So these values are this method's, and aren't known to be a real contact's.", "properties": {}}, "notes": ["with one cell, the barrier is that of the arrangement found, and another search could give a different one", "on this polar face the barrier is rough, as the potential's slope in the semiconductor's middle is followed in a straight line to the face", "every interface is clean and at 0 K; the search lets the outer 3 to 4 Å of each crystal mix, which for a reactive metal can take up most or all of the contact, as that may be only 11 Å thick", "the search is short and can miss the lowest arrangement, and the barriers have no image lowering or band bending", "the k-mesh is shifted to leave out the zone's centre, so states at a band's very edge aren't sampled; a negative barrier means that the Fermi level lies in the band, and its size is rough", "VASP supplied the band edges' small steps from the k-mesh to the true extrema, and the spin–orbit shift", "in choosing the cells, any more or less N than a stoichiometric face has was priced at whichever end of the semiconductor's range of chemical potentials favours it least", "the search could add or remove outer atoms, so the element that meets the contact needn't be the one that usually ends this face"], "electron_barrier_eV": 1.74, "hole_barrier_eV": 1.41, "hse06_band_gap_eV": 3.15, "interface_energy_J_per_m2": 1.79, "interface_energy_with_no_reservoir_J_per_m2": 1.91, "values_are": "means over the cells", "cells_without_a_result": 0, "barrier_standard_error_eV": 0.27, "barrier_standard_error_is": "from the 0.27 eV by which such a contact's cells usually scatter", "chemical_potentials_against_the_elements_eV": {"Ga": -0.65, "N": -0.65, "Pt": -0.91, "In": -0.46}, "cells": [{"contact_face": "(111)", "contact_strains_percent": [-6.9, -6.9], "area_angstrom2": 61.6, "formula": "Ga63In32N63Pt17", "electron_barrier_eV": 1.74, "hole_barrier_eV": 1.41, "interface_energy_J_per_m2": 1.79, "rough_electron_barrier_at_the_opposite_face_eV": 0.99, "k_mesh": [4, 4, 1], "largest_force_eV_per_angstrom": 0.089, "relaxation_settled": true, "thickest_mixed_layer_angstrom": 0.0, "contact_atoms": 49, "contact_atoms_over_3.6_angstrom_from_the_semiconductors": 39, "structure_from_the_learned_potential": {"lattice_angstrom": [[6.377, 5.523, 0.0], [-7.971, 2.761, 0.0], [-0.011, -3.668, 40.694]], "species": ["In", "In", "In", "In", "Pt", "Pt", "Pt", "Pt", "In", "In", "In", "In", "Pt", "N", "Ga", "Ga", "Ga", "Ga", "N", "N", "Ga", "N", "N", "Ga", "Ga", "N", "N", "Ga", "N", "Ga", "N", "Ga", "Ga", "Ga", "N", "Ga", "N", "Ga", "N", "N", "N", "Ga", "Ga", "Ga", "Ga", "Ga", "Ga", "Ga", "N", "N", "N", "N", "N", "N", "N", "Ga", "Ga", "Ga", "Ga", "Ga", "Ga", "Ga", "N", "N", "N", "N", "N", "N", "N", "Ga", "Ga", "Ga", "Ga", "Ga", "Ga", "Ga", "N", "N", "N", "N", "N", "N", "N", "Ga", "Ga", "Ga", "Ga", "Ga", "Ga", "Ga", "N", "N", "N", "N", "N", "N", "N", "Ga", "Ga", "Ga", "Ga", "Ga", "Ga", "Ga", "N", "N", "N", "N", "N", "N", "N", "Ga", "Ga", "Ga", "Ga", "Ga", "Ga", "Ga", "N", "N", "N", "N", "N", "N", "N", "Ga", "Ga", "Ga", "Ga", "Ga", "Ga", "Ga", "N", "N", "N", "N", "N", "N", "N", "In", "In", "In", "In", "Pt", "Pt", "Pt", "Pt", "In", "In", "In", "In", "In", "In", "In", "In", "Pt", "Pt", "Pt", "Pt", "In", "In", "In", "In", "In", "In", "In", "In", "Pt", "Pt", "Pt", "Pt", "In", "In", "In", "In"], "cartesian_positions_angstrom": [[1.605, 6.447, -15.777], [-1.725, 3.698, -15.672], [2.479, 2.409, -15.67], [5.637, 4.943, -15.675], [0.005, 1.843, -14.791], [-4.157, 3.182, -14.507], [-0.669, 5.855, -14.525], [3.245, 4.775, -14.512], [-3.182, 5.528, -13.401], [-2.192, 1.649, -13.226], [-6.71, 2.796, -13.224], [0.935, 3.84, -13.227], [1.594, 6.442, -12.776], [-0.019, 3.704, -10.087], [-3.186, 5.518, -10.728], [3.098, 5.561, -10.709], [0.084, 5.579, -10.708], [-4.772, 2.656, -10.713], [-1.604, 0.887, -10.085], [-6.345, 3.683, -10.09], [-1.594, 2.748, -10.722], [-3.206, 3.659, -10.111], [3.184, 3.703, -10.11], [-1.585, 8.284, -10.722], [1.588, 2.765, -10.722], [-1.569, 6.433, -10.109], [1.595, 6.44, -9.852], [-3.196, 3.67, -8.115], [-1.599, 2.75, -7.49], [3.186, 3.69, -8.114], [1.591, 2.767, -7.49], [-1.584, 6.436, -8.113], [-1.597, 0.904, -8.1], [-6.363, 3.683, -8.102], [-1.585, 8.28, -7.49], [1.594, 6.44, -7.958], [-3.189, 5.518, -7.502], [-0.01, 3.688, -8.101], [-4.781, 2.78, -7.437], [3.206, 5.507, -7.436], [-0.02, 5.509, -7.437], [-4.78, 2.774, -5.483], [-3.187, 5.522, -5.522], [-1.595, 2.757, -5.515], [-0.012, 5.516, -5.483], [0.004, -0.001, -5.514], [1.593, 2.763, -5.514], [3.2, 5.512, -5.483], [-6.382, 3.685, -4.878], [3.189, 3.67, -4.878], [-3.18, 3.686, -4.879], [-1.602, 6.446, -4.878], [-1.587, 0.92, -4.878], [-0.003, 3.673, -4.879], [1.594, 6.441, -4.879], [-6.377, 3.682, -2.917], [3.188, 3.682, -2.917], [-3.188, 3.682, -2.917], [-1.594, 6.443, -2.917], [-1.594, 0.92, -2.917], [0.0, 3.682, -2.917], [1.594, 6.443, -2.917], [-4.783, 2.761, -2.277], [-3.188, 5.522, -2.277], [-1.594, 2.761, -2.277], [0.0, 5.522, -2.277], [0.0, 0.0, -2.277], [1.594, 2.761, -2.277], [3.188, 5.522, -2.277], [-4.783, 2.761, -0.32], [-3.188, 5.522, -0.32], [-1.594, 2.761, -0.32], [0.0, 5.522, -0.32], [0.0, 0.0, -0.32], [1.594, 2.761, -0.32], [3.188, 5.522, -0.32], [-6.377, 3.682, 0.32], [3.188, 3.682, 0.32], [-3.188, 3.682, 0.32], [-1.594, 6.443, 0.32], [-1.594, 0.92, 0.32], [0.0, 3.682, 0.32], [1.594, 6.443, 0.32], [-6.377, 3.682, 2.277], [3.188, 3.682, 2.277], [-3.188, 3.682, 2.277], [-1.594, 6.443, 2.277], [-1.594, 0.92, 2.277], [0.0, 3.682, 2.277], [1.594, 6.443, 2.277], [-4.783, 2.761, 2.917], [-3.188, 5.522, 2.917], [-1.594, 2.761, 2.917], [0.0, 5.522, 2.917], [0.0, 0.0, 2.917], [1.594, 2.761, 2.917], [3.188, 5.522, 2.917], [-4.776, 2.761, 4.873], [-3.179, 5.521, 4.869], [-1.599, 2.761, 4.873], [0.0, 5.535, 4.869], [-0.007, -0.003, 4.869], [1.595, 2.764, 4.874], [3.189, 5.532, 4.873], [-6.38, 3.671, 5.482], [3.202, 3.687, 5.482], [-3.187, 3.686, 5.522], [-1.594, 6.445, 5.524], [-1.593, 0.92, 5.522], [-0.009, 3.693, 5.482], [1.592, 6.445, 5.522], [-6.38, 3.654, 7.428], [3.218, 3.699, 7.427], [-0.025, 3.704, 7.427], [-1.594, 6.447, 7.49], [-1.591, 0.911, 7.491], [1.582, 6.451, 7.491], [-3.178, 3.694, 7.491], [1.594, 2.764, 7.918], [3.173, 5.522, 8.1], [-4.779, 2.78, 8.1], [-1.582, 2.754, 8.101], [-3.187, 5.542, 8.137], [-1.582, 8.278, 8.138], [-0.014, 5.52, 8.138], [1.597, 2.766, 9.798], [3.117, 5.489, 10.068], [-1.522, 2.724, 10.068], [-4.779, 2.849, 10.068], [-3.229, 5.579, 10.128], [-0.02, 5.467, 10.129], [-7.906, 2.779, 10.13], [3.087, 3.651, 10.679], [0.085, 3.616, 10.679], [-3.111, 3.696, 10.656], [-1.625, 0.856, 10.657], [-6.356, 3.794, 10.678], [1.55, 6.511, 10.658], [-1.593, 6.448, 10.861], [1.586, 2.771, 12.432], [4.618, 5.798, 12.726], [1.105, 6.92, 12.726], [-2.548, 3.877, 12.726], [-1.596, 6.451, 13.048], [2.395, 4.958, 14.107], [-0.712, 2.373, 14.11], [-4.889, 3.739, 14.107], [-0.185, 4.875, 14.892], [-3.672, 6.016, 14.887], [-7.318, 2.945, 14.891], [-3.195, 1.849, 15.114], [-4.849, 3.746, 16.839], [-0.727, 2.342, 16.842], [-1.6, 6.456, 17.026], [2.381, 4.992, 16.84], [-7.188, 3.247, 18.03], [-3.194, 1.853, 17.909], [-3.995, 5.977, 18.034], [0.014, 4.618, 18.022], [-2.392, 4.114, 19.157], [1.587, 2.775, 19.198], [0.824, 6.936, 19.157], [4.742, 5.554, 19.157], [-7.202, 3.234, 20.929], [-3.193, 1.856, 20.917], [-3.975, 5.978, 20.93], [0.006, 4.638, 20.928], [4.747, 5.524, 22.08], [0.794, 6.95, 22.08], [1.589, 2.776, 22.086], [-2.368, 4.136, 22.081], [-4.75, 3.719, 23.219], [-0.801, 2.268, 23.224], [-1.601, 6.459, 23.185], [2.344, 5.1, 23.221]]}, "structure_relaxed_in_r2scan": {"lattice_angstrom": [[6.377, 5.523, 0.0], [-7.971, 2.761, 0.0], [0.019, -3.677, 40.572]], "species": ["In", "In", "In", "In", "Pt", "Pt", "Pt", "Pt", "In", "In", "In", "In", "Pt", "N", "Ga", "Ga", "Ga", "Ga", "N", "N", "Ga", "N", "N", "Ga", "Ga", "N", "N", "Ga", "N", "Ga", "N", "Ga", "Ga", "Ga", "N", "Ga", "N", "Ga", "N", "N", "N", "Ga", "Ga", "Ga", "Ga", "Ga", "Ga", "Ga", "N", "N", "N", "N", "N", "N", "N", "Ga", "Ga", "Ga", "Ga", "Ga", "Ga", "Ga", "N", "N", "N", "N", "N", "N", "N", "Ga", "Ga", "Ga", "Ga", "Ga", "Ga", "Ga", "N", "N", "N", "N", "N", "N", "N", "Ga", "Ga", "Ga", "Ga", "Ga", "Ga", "Ga", "N", "N", "N", "N", "N", "N", "N", "Ga", "Ga", "Ga", "Ga", "Ga", "Ga", "Ga", "N", "N", "N", "N", "N", "N", "N", "Ga", "Ga", "Ga", "Ga", "Ga", "Ga", "Ga", "N", "N", "N", "N", "N", "N", "N", "Ga", "Ga", "Ga", "Ga", "Ga", "Ga", "Ga", "N", "N", "N", "N", "N", "N", "N", "In", "In", "In", "In", "Pt", "Pt", "Pt", "Pt", "In", "In", "In", "In", "In", "In", "In", "In", "Pt", "Pt", "Pt", "Pt", "In", "In", "In", "In", "In", "In", "In", "In", "Pt", "Pt", "Pt", "Pt", "In", "In", "In", "In"], "cartesian_positions_angstrom": [[1.608, 6.457, -15.761], [-1.756, 3.673, -15.677], [2.442, 2.464, -15.669], [5.679, 4.941, -15.664], [-0.005, 1.857, -14.754], [-4.226, 3.215, -14.504], [-0.648, 5.8, -14.495], [3.292, 4.823, -14.498], [-3.174, 5.53, -13.431], [-2.216, 1.751, -13.203], [-6.743, 2.769, -13.194], [1.018, 3.815, -13.183], [1.596, 6.443, -12.793], [-0.022, 3.707, -10.081], [-3.187, 5.519, -10.722], [3.098, 5.573, -10.725], [0.089, 5.578, -10.727], [-4.772, 2.652, -10.715], [-1.6, 0.892, -10.092], [-6.34, 3.69, -10.087], [-1.593, 2.76, -10.756], [-3.211, 3.666, -10.102], [3.19, 3.71, -10.11], [-1.58, 8.287, -10.741], [1.587, 2.77, -10.748], [-1.569, 6.431, -10.11], [1.595, 6.438, -9.84], [-3.195, 3.672, -8.122], [-1.6, 2.751, -7.488], [3.187, 3.691, -8.126], [1.591, 2.77, -7.489], [-1.583, 6.439, -8.124], [-1.595, 0.907, -8.117], [-6.362, 3.687, -8.113], [-1.583, 8.282, -7.491], [1.594, 6.44, -7.958], [-3.188, 5.522, -7.501], [-0.012, 3.689, -8.113], [-4.78, 2.785, -7.433], [3.212, 5.507, -7.434], [-0.024, 5.51, -7.432], [-4.78, 2.776, -5.486], [-3.188, 5.522, -5.527], [-1.595, 2.757, -5.519], [-0.015, 5.516, -5.486], [0.004, -0.0, -5.52], [1.593, 2.764, -5.52], [3.202, 5.512, -5.487], [-6.382, 3.687, -4.876], [3.189, 3.67, -4.876], [-3.179, 3.687, -4.876], [-1.604, 6.448, -4.876], [-1.586, 0.921, -4.875], [-0.002, 3.674, -4.876], [1.595, 6.442, -4.878], [-6.377, 3.682, -2.917], [3.188, 3.682, -2.917], [-3.188, 3.682, -2.917], [-1.594, 6.443, -2.917], [-1.594, 0.92, -2.917], [0.0, 3.682, -2.917], [1.594, 6.443, -2.917], [-4.783, 2.761, -2.277], [-3.188, 5.522, -2.277], [-1.594, 2.761, -2.277], [0.0, 5.522, -2.277], [0.0, 0.0, -2.277], [1.594, 2.761, -2.277], [3.188, 5.522, -2.277], [-4.783, 2.761, -0.32], [-3.188, 5.522, -0.32], [-1.594, 2.761, -0.32], [0.0, 5.522, -0.32], [0.0, 0.0, -0.32], [1.594, 2.761, -0.32], [3.188, 5.522, -0.32], [-6.377, 3.682, 0.32], [3.188, 3.682, 0.32], [-3.188, 3.682, 0.32], [-1.594, 6.443, 0.32], [-1.594, 0.92, 0.32], [0.0, 3.682, 0.32], [1.594, 6.443, 0.32], [-6.377, 3.682, 2.277], [3.188, 3.682, 2.277], [-3.188, 3.682, 2.277], [-1.594, 6.443, 2.277], [-1.594, 0.92, 2.277], [0.0, 3.682, 2.277], [1.594, 6.443, 2.277], [-4.783, 2.761, 2.917], [-3.188, 5.522, 2.917], [-1.594, 2.761, 2.917], [0.0, 5.522, 2.917], [0.0, 0.0, 2.917], [1.594, 2.761, 2.917], [3.188, 5.522, 2.917], [-4.778, 2.758, 4.875], [-3.18, 5.52, 4.872], [-1.601, 2.759, 4.875], [-0.002, 5.533, 4.872], [-0.009, -0.005, 4.872], [1.594, 2.762, 4.877], [3.188, 5.53, 4.875], [-6.38, 3.669, 5.486], [3.2, 3.687, 5.487], [-3.188, 3.685, 5.527], [-1.595, 6.444, 5.529], [-1.594, 0.92, 5.527], [-0.011, 3.692, 5.486], [1.591, 6.444, 5.527], [-6.38, 3.649, 7.43], [3.216, 3.699, 7.432], [-0.03, 3.7, 7.431], [-1.597, 6.444, 7.498], [-1.596, 0.911, 7.497], [1.582, 6.449, 7.496], [-3.181, 3.691, 7.497], [1.592, 2.761, 7.919], [3.171, 5.52, 8.12], [-4.78, 2.778, 8.118], [-1.585, 2.752, 8.118], [-3.192, 5.537, 8.146], [-1.585, 8.279, 8.144], [-0.013, 5.517, 8.143], [1.595, 2.762, 9.793], [3.114, 5.485, 10.093], [-1.53, 2.72, 10.089], [-4.782, 2.846, 10.088], [-3.231, 5.571, 10.14], [-0.027, 5.469, 10.134], [-7.918, 2.77, 10.136], [3.078, 3.642, 10.692], [0.085, 3.613, 10.687], [-3.116, 3.69, 10.687], [-1.629, 0.854, 10.686], [-6.365, 3.792, 10.691], [1.545, 6.507, 10.686], [-1.598, 6.444, 10.828], [1.546, 2.767, 12.411], [4.648, 5.797, 12.756], [1.048, 6.909, 12.738], [-2.549, 3.904, 12.754], [-1.602, 6.453, 13.053], [2.39, 4.954, 14.08], [-0.707, 2.386, 14.111], [-4.915, 3.747, 14.086], [-0.18, 4.88, 14.903], [-3.678, 6.012, 14.884], [-7.328, 2.953, 14.914], [-3.208, 1.856, 15.064], [-4.851, 3.718, 16.82], [-0.757, 2.362, 16.826], [-1.575, 6.457, 16.979], [2.386, 5.015, 16.821], [-7.222, 3.266, 17.93], [-3.21, 1.85, 17.853], [-3.99, 5.967, 17.91], [0.024, 4.618, 17.957], [-2.392, 4.111, 19.102], [1.6, 2.768, 19.129], [0.805, 6.962, 19.112], [4.721, 5.539, 19.107], [-7.191, 3.259, 20.839], [-3.163, 1.868, 20.857], [-3.956, 5.958, 20.835], [0.057, 4.644, 20.847], [4.753, 5.503, 21.97], [0.809, 6.984, 21.979], [1.615, 2.779, 22.022], [-2.316, 4.146, 21.987], [-4.702, 3.73, 23.13], [-0.798, 2.242, 23.129], [-1.584, 6.468, 23.1], [2.331, 5.128, 23.126]]}}], "notes_on_the_results": {"notes": ["the search could add or remove atoms at the chemical potentials given, as if from a reservoir, and the interface energy includes what that gained; had the two crystals been their only source, with pure elements left over, the same cells would give 1.91 J/m², or less if those elements reacted in turn"]}, "run_times": ["structure search with the learned potential PET-MAD (175 atoms): 1,160 s on 16 vCPUs (AMD EPYC).", "r²SCAN relaxation in our DFT code (175 atoms): 224 s on 16 vCPUs (Intel Xeon).", "r²SCAN single point in our DFT code (175 atoms): 1,543 s on 16 vCPUs (AMD EPYC)."]}